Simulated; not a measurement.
{"formula": "ScNi5Si2", "space_group": "Immm", "property": "relaxed structure and formation energy", "method": {"name": "r²SCAN", "program": "dft", "known_error": "On alloys and other crystals with few anions or none in our tests, it missed measured formation enthalpies by 0.05 eV per atom and volumes by 1.5% on average. Its competing phases and elements may have used any of our builds. Put on one zero, their energies agreed within 0.13 meV per atom in nine of ten, but about one magnetic run in fifty ended in another state."}, "notes": ["A learned potential took the relaxation's first steps, and DFT finished it. No distortion of lower symmetry was looked for, except any that an order of spins or orbitals brings, so the crystal may be unstable against one.", "The hull is built from a list of measured and predicted phases of these elements, in the same method. Most of those were relaxed by a learned potential and then loosely by DFT, which in a few left the potential's cell as it was.", "In our tests the cohesive energies of 22 transition metals missed by 0.4 eV per atom on average, and a compound carries its elements' errors in proportion.", "The states at the Fermi level are averaged over about 0.1 eV.", "A label such as Ni1 counts that element's sites, in the structure's order.", "The formation energy is relative to hcp Sc (ferromagnetic in r²SCAN, unlike the real metal; the moments lower that metal by about 40 meV per Sc atom), ferromagnetic fcc Ni and diamond Si.", "Our list of phases has no other structure of this formula, so none was compared."], "values": {"formation_energy_eV_per_atom": -0.568, "energy_above_hull_meV_per_atom": 75, "cohesive_energy_eV_per_atom": 5.15, "band_gap_eV": 0.0, "states_at_fermi_level_per_eV_per_atom": 0.49, "unenhanced_sommerfeld_coefficient_mJ_per_K2_per_mol_of_atoms": 1.15, "density_g_per_cm3": 6.58, "volume_Å3_per_atom": 12.44, "magnetic_order": "none", "dimensions_of_bonding": 3, "is_polar": false, "nearest_neighbours_Å": {"Ni–Si": 2.22, "Sc–Si": 2.8}, "neighbours": {"Sc": "4 Si at 2.80 Å, 14 Ni (8 at 2.95, 2 at 3.26 and 4 at 3.39 Å) and 2 Sc at 3.43 Å", "Ni1": "2 Si at 2.23 Å (180° apart), 8 Ni at 2.48 Å and 2 Sc at 3.26 Å", "Ni2": "3 Si (1 at 2.22 and 2 at 2.32 Å), 6 Ni at 2.48 to 2.65 Å and 2 Sc at 2.95 Å", "Si": "7 Ni (2 at 2.22, 1 at 2.23 and 4 at 2.32 Å) and 2 Sc at 2.80 Å"}, "shortest_distances_of_other_pairs_Å": {"Si–Si": 3.43}, "lowest_mixture_of_other_formulas": [{"formula": "Sc2Ni9Si3", "space_group": "C2/c", "share_of_atoms": 0.5, "formation_energy_eV_per_atom": -0.633, "structure_is_from": "Alexandria"}, {"formula": "Sc6Ni16Si7", "space_group": "Fm-3m", "share_of_atoms": 0.259, "formation_energy_eV_per_atom": -0.767, "structure_is_from": "the Materials Project"}, {"formula": "Ni2Si", "space_group": "Pnma", "share_of_atoms": 0.241, "formation_energy_eV_per_atom": -0.529, "structure_is_from": "the Materials Project"}], "energy_above_that_mixture_meV_per_atom": 75}, "structure": {"cell": {"a": 3.433, "b": 6.529, "c": 8.88}, "sites": [["Sc", "2a", 0, 0, 0], ["Ni", "2d", 0.5, 0, 0.5], ["Ni", "8l", 0, 0.1907, 0.3546], ["Si", "4j", 0.5, 0, 0.2491]], "relaxed_in": "r²SCAN", "before_relaxation": {"source": "a calculated one from the Alexandria database", "space_group": "Immm", "cell": {"a": 3.433, "b": 6.623, "c": 8.986}, "sites": [["Sc", "2a", 0, 0, 0], ["Ni", "2d", 0.5, 0, 0.5], ["Ni", "8l", 0, 0.1916, 0.3551], ["Si", "4j", 0.5, 0, 0.2482]]}}, "notes_on_the_results": {"notes": ["No lower state came from starting with parallel or opposed spins."]}, "run_times": {"relaxation_and_ground_state": ["The learned potential PET-OMat, first guess at the structure, which DFT may not use (8 atoms): 7 s on 4 vCPUs (Intel Xeon).", "r²SCAN single point, 7 runs (8 atoms): from 7 s (360 k-points, light settings) to 17 s (320 k-points, spin-polarised, light settings) on 4 vCPUs (AMD EPYC), summing to 87 s.", "r²SCAN single point, 4 runs (16 atoms, spin-polarised, light settings): from 12 s to 16 s (both of those: 180 k-points) on 16 vCPUs (AMD EPYC), summing to 54 s.", "r²SCAN relaxation (8 atoms, 432 k-points, 7 steps): 10 s on 16 vCPUs (AMD EPYC).", "r²SCAN single point with band energies (8 atoms, 576 k-points, bands at 353 k-points): 13 s on 16 vCPUs (AMD EPYC).", "Together these used 27 vCPU-minutes."]}}